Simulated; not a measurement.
{"formula": "AgMg2InSe4", "space_group": "I-42m", "property": "point defect", "of": {"defect": "Mg on In's site"}, "method": {"name": "r²SCAN+rVV10 supercell at one k-point, searched from several starting structures in PBEsol, corrected for its size, and set against HSE06's band edges", "program": "VASP 6.6.1, with our DFT code for the band edges and the permittivity, and pydefect 0.10.1 for the correction", "known_error": "This sort of defect wasn't checked systematically, but donors' levels deeper than 0.1 eV were 0.4 eV from measured ones on average, and anion vacancies' 0.6 eV; formation energies were 0.5 eV off for Schottky and Frenkel pairs, nearly all in halides, and a like calculation of neutral oxygen vacancies was 0.8 eV off."}, "notes": ["Charges from +1 to −1 were calculated, in a supercell of 48 atoms whose images lie 11.2 Å apart. There, at one mean-value k-point, away from Γ, VASP relaxed eight defect structures with PBEsol, and then, with r²SCAN+rVV10, the best at each charge that the defect held. A relaxation stops, often at its first step in the second functional, once it is predicted to gain under 4 meV more in the first or 8 meV in the second, and that gain is counted. One that runs out of steps may have up to 50 meV left. The size correction (after Kumagai and Oba) uses a static permittivity of 8.0 to 8.3 by axis.", "Only the nearest neighbours are listed, so longer bonds may be left out.", "The remaining notes are on the crystal's structure and ground state.", "r²SCAN+rVV10 puts Cu's and Ag's filled d levels too high, so such a compound's gap is typically 0.6 to 1.1 eV too narrow, and can close."], "caution": "Some of these results are doubtful; see the notes after them.", "structure": {"cell": {"a": 6.051, "c": 11.708}, "sites": [["Ag", "2a", 0, 0, 0], ["Mg", "4d", 0, 0.5, 0.25], ["In", "2b", 0, 0, 0.5], ["Se", "8i", 0.2457, 0.2457, 0.371]], "relaxed_in": "r²SCAN+rVV10", "starting_structure": "a calculated one from the Alexandria database"}, "values": {"host_band_gap_eV": 2.21, "stable_charges": [0, -1], "further_charges_may_be_stable": true, "transition_levels": [{"charges": "0/-1", "above_valence_band_eV": null, "below_conduction_band_eV": null}], "formation_energy_with_fermi_level_at_valence_band_top_eV": {"+1": 1.88, "0": null, "-1": 1.64}, "formation_energy_with_fermi_level_in_mid_gap_eV": 0.53, "growth_for_these_energies": {"favours_the_defect": "most", "chemical_potentials_from_elements_at_0_K_eV": {"Mg": -2.88, "In": -1.71}, "in_equilibrium_with": ["the phases into which the crystal would decompose, in its place", "solid MgSe from the Materials Project", "solid Ag₂Se from the Materials Project", "solid MgSe₂ from the Materials Project"]}, "opposite_growth": {"chemical_potentials_from_elements_at_0_K_eV": {"Mg": -2.41, "In": -0.92}, "in_equilibrium_with": ["the phases into which the crystal would decompose, in its place", "elemental Ag", "solid MgIn₂Se₄ from the Materials Project"], "adds_to_formation_energy_eV": 0.32}}, "ground_state": {"method": "r²SCAN+rVV10", "program": "our DFT code", "energy_above_hull_meV_per_atom": 17, "magnetic_order": "none"}, "notes_on_the_results": {"notes": ["Aligned by the mean electrostatic potential, HSE06's valence-band top lies 0.37 eV below r²SCAN+rVV10's, and its conduction-band bottom 0.17 eV above r²SCAN+rVV10's, whose gap is 1.67 eV with the supercell's settings. Unless it is said below, a deep level stays put while those edges move, so its depth changes by that edge's shift.", "The level (0/−1) isn't settled: at a charge of 0, the search for a trapped hole found only one that has at most a quarter of its orbital on any one atom, and whose depth this method can't give. Such a carrier can still be a small polaron that one atom shares with its neighbours. By r²SCAN or r²SCAN+rVV10, with the self-interaction taken out, most that we examined had over two thirds of their orbital on seven atoms. It isn't known whether the defect can turn positive.", "At a charge of −1, it has 4 Se at 2.54 Å, where In had 4 Se at 2.59 Å.", "At a charge of +1 it or the atoms near it can rearrange, but the best such structure that was found misses being stable by 0.41 eV where it comes nearest: it has 4 Se at 2.46 to 2.61 Å, where In had 4 Se at 2.59 Å, and lies 0.6 Å off the site, and 2 Se atoms have moved 0.9 to 1.0 Å off their sites.", "These energies put the crystal 17 meV per atom above its competing phases of other formulas, which is within the functional's error, so it is taken as level with them, which narrows the chemical potentials' range or fixes them.", "These further numbers aren't settled. At a charge of 0 the search for a trapped hole found one that is bound by 0.51 eV, but only 25% of it lies on its leading atom. The distortion that traps the hole costs 0.25 eV, so that its light would peak at 1.46 eV.", "These numbers aren't settled, and are only for information. With the Fermi level at the valence-band top, the formation energy came out at 1.47 eV or less at a charge of 0. A bound isn't a run's energy, but that of the next charge with a weakly bound carrier added.", "With the Fermi level less than 0.57 eV below the conduction-band bottom its energy is below zero, so it would form until it had pushed the Fermi level back."]}, "run_times": {"this_property": ["Our DFT code, r²SCAN single point, 2 runs (8 atoms): 8 s (75 k-points) and 13 s (200 k-points) on 4 vCPUs (AMD EPYC).", "Our DFT code, r²SCAN single point with band energies, 3 runs (8 atoms): from 8 s (75 k-points, bands at 3 k-points) to 15 s (75 k-points, bands at 49 k-points) on 4 vCPUs (AMD EPYC), summing to 34 s.", "Our DFT code, HSE06 single point (8 atoms, 75 k-points): 34 s on 16 vCPUs (AMD EPYC).", "Our DFT code, r²SCAN DFPT Γ-point phonons, permittivity and Born charges with their ground state (8 atoms, 75 k-points, further k-points of its own for the field's response): 42 s on 16 vCPUs (AMD EPYC).", "pydefect, finite-size charge corrections, 13 runs: 2 to 3 s each on 4 vCPUs (AMD EPYC), summing to 37 s.", "Its runs, timed or not, include those on the perfect crystal, and any on an element, but not those behind its hull of competing phases."]}}